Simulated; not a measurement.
{"formula": "BaSrLa2Ir", "space_group": "P4/mmm", "property": "plasma frequency and Fermi velocity", "method": {"name": "r²SCAN", "program": "The DFT code and BoltzTraP2 26.3.1", "known_error": "In our tests on 28 metals, its plasma frequencies missed the measured ones by 13% in the median and were mostly too high, most of all in the magnets Fe and FeSn, at 1.7 and 2.6 times the measured."}, "notes": ["BoltzTraP2 interpolated the bands from 1611 irreducible k-points. The sums over the Fermi surface are at 300 K, without spin–orbit coupling. The plasma frequency is Drude's, unscreened. All electrons are taken to have one mean free path λ, which isn't calculated. Correlations that make electrons heavier are left out."], "values": {"plasma_frequency_eV": 2.5, "rms_fermi_velocity_1e5_m_per_s": 3.46, "resistivity_times_mean_free_path_1e-16_ohm_m2": 28.8, "lowest_plasma_frequency_eV": 2.29, "highest_plasma_frequency_eV": 2.6, "resistivity_times_mean_free_path_along_best_axis_1e-16_ohm_m2": 27.3, "resistivity_times_mean_free_path_along_worst_axis_1e-16_ohm_m2": 32.3}, "structure": {"cell": {"a": 5.683, "c": 6.32}, "sites": [["Ba", "1a", 0, 0, 0], ["Sr", "1c", 0.5, 0.5, 0], ["La", "2e", 0, 0.5, 0.5], ["Ir", "1d", 0.5, 0.5, 0.5]], "relaxed_in": "r²SCAN", "starting_structure": "a calculated one from the Alexandria database"}, "ground_state": {"method": "r²SCAN", "program": "dft", "energy_above_hull_meV_per_atom": 96, "magnetic_order": "none"}, "notes_on_the_results": {"notes": ["The plasma frequency is 2.60 eV in the ab plane and 2.29 along c, with a root mean square of 2.50. On their own k-mesh, these sums have 0.82 states per eV and atom at the Fermi level.", "The resistivity times λ is 27.3 × 10⁻¹⁶ Ω m² in the ab plane and 32.3 along c, with a harmonic mean of 28.8."]}, "run_times": {"this_property": ["r²SCAN single point with band energies, 2 runs (5 atoms, 200 k-points): 19 s (bands at 45 k-points) and 27 s (bands at 112 k-points) on 4 vCPUs.", "r²SCAN single point with band energies, 7 runs (5 atoms, 200 k-points): from 11 s (bands at 320 k-points) to 25 s (bands at 1,611 k-points) on 16 vCPUs (Intel Xeon), summing to 1.8 min.", "BoltzTraP2, band interpolation and Boltzmann transport, 5 runs (5 atoms, 6 bands): from 3 s (45 irreducible k-points) to 19 s (1,611 irreducible k-points) on 4 vCPUs (AMD EPYC), summing to 35 s.", "Together these used 35 vCPU-minutes."]}}